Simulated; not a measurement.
{"formula": "CuMnAu2O6", "space_group": "C2/c", "property": "band gap", "method": {"name": "HSE06, without phonons or spin–orbit coupling, but for the values that name the coupling", "program": "dft", "known_error": "In our tests on 44 magnetic insulators of 3d metals, HSE06 missed the measured gap, mostly an edge of absorption, by 0.7 eV on average, and was usually too wide."}, "notes": ["Whether the gap is direct is judged in the zone of the magnetic cell, which is twice as large as the crystal's primitive cell and folds its bands.", "HSE06 can hold up moments and open a false gap in a compound of more than divalent copper that is really a metal.", "That is with the moments along c, and is only an estimate, since a magnet's band edges may be other states in the two methods.", "The remaining notes are on the crystal's structure and ground state.", "r²SCAN binds monovalent Cu in oxides too weakly against divalent Cu and the metal, by about 0.1 eV for each Cu atom in our test against measurement. So it makes Cu₂O unstable against CuO and Cu, though the real one is stable.", "r²SCAN+U can choose the wrong magnetic order, or give one to a crystal that really has none."], "caution": "The crystal's structure or ground state is in some doubt; see the notes after the results.", "structure": {"cell": {"a": 9.849, "b": 9.485, "c": 4.936, "beta": 89.65}, "sites": [["Cu", "4e", 0, 0.0911, 0.25], ["Mn", "4e", 0, 0.5932, 0.25], ["Au", "8f", 0.2484, 0.1534, 0.762], ["O", "8f", 0.1077, 0.2496, 1.0025], ["O", "8f", 0.1093, 0.054, 0.5565], ["O", "8f", 0.1106, 0.4438, 0.4508]], "relaxed_in": "r²SCAN+U (U = 1.7 eV on Mn)", "starting_structure": "a calculated one from the Alexandria database"}, "values": {"band_gap_eV": 1.02, "gap_type": "indirect", "least_direct_gap_eV": 1.1, "band_gap_with_spin_orbit_eV": 1.04, "sizes_of_the_largest_moments_within_atomic_spheres_μB": {"Mn": 3.25, "Cu": 0.98, "O": 0.13}}, "ground_state": {"method": "r²SCAN+U", "program": "dft", "energy_above_hull_meV_per_atom": 126, "band_gap_eV": 0.16, "band_gap_with_spin_orbit_eV": 0.18, "magnetic_order": "antiferromagnetic"}, "notes_on_the_results": {"notes": ["The gap with spin–orbit coupling is HSE06's, plus the 0.02 eV that the coupling adds to the gap in r²SCAN+U on this structure.", "The coupling changes the ground state's gap, and its direct gaps on average, by so little that the bands are taken not to be inverted by it.", "The remaining notes are on the crystal's structure and ground state.", "Against the structure on which the magnetic orders were first compared, the lowest one's relaxation shifts atoms by up to 0.06 Å.", "The ground state's band edges weren't searched for again with spin–orbit coupling, so its gap with that may be too wide."]}, "run_times": {"this_property": ["HSE06 single point with band energies, 4 runs (40 atoms, 20 k-points, spin-polarised): from 1.8 min (bands at 10 k-points) to 2.5 min (bands at 17 k-points) on 32 vCPUs (AMD EPYC), summing to 9.1 min."]}}